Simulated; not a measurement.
{"formula": "Zr5Sb3", "space_group": "Pnma", "property": "surface energy and work function", "of": {"face": "(1 0 0)", "terminations": ["2 Zr, with Sb at 0.33 Å beneath it as cut", "2 Sb, with Zr at 0.36 Å beneath it as cut"]}, "method": {"name": "r²SCAN on a slab", "program": "dft", "known_error": "In our r²SCAN tests, work functions were 0.2 eV too low on average and up to 0.7 (37 faces of 16 crystals), and five elements' mean surface energies within 21% of measurement; compounds' are untested."}, "notes": ["The surface stress is rough: in our test on one face of a metal, it went from 0.8 to 1.9 N/m with the mesh and the thickness.", "The cut breaks 19.3 Zr–Sb (2.83 to 3.15 Å) and 14.9 Zr–Zr (3.15 to 3.66 Å) bonds per nm², for the two new faces together.", "The slab's two sides differ, so its energy and stress are their means, and any pair of numbers is in the order of the terminations.", "The slab is bare and stoichiometric. A learned potential (PET-OMat) chose its cut and starting positions, from which r²SCAN relaxed it, with its middle held. A reconstruction may have been missed, and no other thickness was tried.", "The values leave out spin–orbit coupling."], "values": {"mean_surface_energy_J_per_m2": 1.3, "work_function_eV": [3.84, 3.85], "mean_tensile_surface_stress_averaged_over_directions_N_per_m": 1.8, "outer_atoms_move_out_from_slab_middle_A": [{"Zr": -0.2}, {"Sb": 0.04}]}, "structure": {"cell": {"a": 10.848, "b": 8.837, "c": 7.609}, "sites": [["Zr", "4c", 0.0037, 0.25, 0.0276], ["Zr", "4c", 0.2342, 0.25, 0.3187], ["Zr", "4c", 0.2892, 0.25, 0.8297], ["Zr", "8d", 0.0539, 0.0558, 0.6996], ["Sb", "4c", 0.4761, 0.25, 0.0893], ["Sb", "8d", 0.1779, 0.5084, 0.0664]], "relaxed_in": "r²SCAN", "starting_structure": "a calculated one from the Materials Project", "slab": {"atoms": 32, "thickness_A": 10.8, "surface_cell": {"a": 7.61, "b": 8.84, "gamma": 90.0}}}, "ground_state": {"method": "r²SCAN", "program": "dft", "energy_above_hull_meV_per_atom": 12, "magnetic_order": "none"}, "notes_on_the_results": {"notes": ["Another cut of this face gives 1.48 J/m²."]}, "run_times": {"this_property": ["The learned potential PET-OMat, first guess at the structure, which DFT may not use (32 atoms): 6 s on 4 vCPUs (AMD EPYC).", "The learned potential PET-OMat, screening and relaxations of candidate slabs, 4 runs: from 64 s (at most 112 atoms, 1 face) to 4.2 min (at most 112 atoms, 12 faces) on 16 vCPUs (AMD EPYC), summing to 8.9 min.", "r²SCAN relaxation in a fixed cell, 5 runs (cell with vacuum): from 55 s (32 atoms, 25 k-points, 7 steps) to 4.5 min (64 atoms, 20 k-points, 6 steps) on 16 vCPUs (AMD EPYC), summing to 12 min.", "r²SCAN single point, 8 runs: from 51 s (32 atoms, 315 k-points) to 2.7 min (64 atoms, 35 k-points, cell with vacuum) on 16 vCPUs (AMD EPYC), summing to 11 min.", "Together these used 8.5 vCPU-hours.", "These runs were for 5 cuts of its faces together."]}}